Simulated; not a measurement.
{"material": "HfO2 with La on 6.25% of the cation sites and compensating vacancies on 1.56% of the O sites, with the dopants in quasi-random arrangement 2, stress-free", "wanted": "its permittivity, stiffness and piezoelectric constants", "series": ["HfO2 with 2 La on cation sites and 1 anion vacancy, in a cell of 32 formula units, stress-free: the dopants' arrangement changes", "HfO2 with 2 X on cation sites and 1 anion vacancy, in a cell of 32 formula units, with the dopants in quasi-random arrangement 2, stress-free: the element X changes", "HfO2 with 2n La on cation sites and n anion vacancies, in a cell of 32 formula units, with the dopants in quasi-random arrangement 2, stress-free: the number n changes"], "method": "Plane-wave PAW DFT in our DFT code, at 0 K, in a neutral periodic cell of 32 formula units, Hf30La2O63, with a smooth cutoff centred at 570 eV (510 in HSE06). Structures were searched with the learned potential PET-MAD, and relaxed on the forces of r²SCAN+rVV10. The cations are in one fixed quasi-random arrangement. Vacancies and guest anions are on the lowest sites that a search of each stress-free phase found. The search for the tetragonal phase leans against forms in which Hf and Zr lose their eighth bond, so such a form can lie lower. The cell's edges are relaxed and its angles held, but for the monoclinic one. Values in r²SCAN, PBEsol, LDA and HSE06 are each relaxed again in that functional, on its own lattice. Gaps are between the last filled and the first empty level on four k-points that include Γ, after a search for lower electronic states. Optical permittivities and Born charges are by perturbation theory, on k-points that our DFT code refines. The ions' harmonic response, the stiffness and the Berry phases are by finite differences on the k-point (¼, ¼, ¼), and in HSE06 on those four points.", "definitions": "Permittivities are relative and at fixed strain, stiffnesses are at fixed field, and piezoelectric constants are the proper ones. All are those of one domain, with no part from moving walls, hopping defects or a change of phase. Axes 1, 2 and 3 are x, y and z, which lie along or near each cell's a, b and c. In the polar phase a is the long axis, and c points along the polarisation as counted from the fluorite structure. The tetragonal phase has a cell like the fluorite's, and its fourfold axis is that of its largest shift, which is usually a. d33f is along c, with the plane across it clamped. A mean is a third of the trace. The effective polar frequency is that at which one vibration with all the Born charges' strength would give the ions' part of the permittivity. The shifts are means along axis 3, for a field or a strain along it, and linearity is tested only there. Coordinations are Hoppe's effective ones.", "known_errors": ["Mean errors of r²SCAN+rVV10 against measurements at room temperature, with marks that were set beforehand: monoclinic and polar fluorites' static permittivity, 17% on 4 values (mark 25%); bulk yttria-stabilised zirconia's static permittivity, 21% on 4 values (mark 20%) and 44% on 1 change with doping, which misses; doped tetragonal and cubic films' static permittivity, 41% on 6 values (mark 25%), which misses; yttria-stabilised zirconia's optical permittivity, 9% on 1 value (mark 10%).", "For HfO2 and its alloys alone, the sizes were off by these amounts: static permittivity −31 to +145% (8 values).", "For ZrO2 and its alloys alone, the sizes were off by these amounts: static permittivity −11 to +27% (6 values); optical permittivity +9% (1 value).", "Laboratories differ by up to about half on these permittivities. Stiffnesses, piezoelectric constants, strained films and uncompensated vacancies weren't checked against measurements.", "Against denser k-meshes, in one or two doped cells, the semilocal permittivities, stiffnesses and e33 moved by 0.2% at most, and the shears' e by under 2%, but the one k-point splits tetragonal HfO2's two equal principal values by up to 6%.", "In 16 polar cells VASP, along our DFT code's patterns of shifts, differed on average by 2.9% in the ions' part of ε33, 3.7% in e33 and 0.6% in C33.", "In 3 doped hafnias, the standard deviation between two or three quasi-random arrangements was 0 to 2% in the monoclinic phase's mean static permittivity, 1 to 5% in the polar one's, 18 to 39% in the tetragonal one's and 7 to 43% in e33.", "In 5 doped zirconias, the standard deviation between two or three quasi-random arrangements was 0 to 1% in the monoclinic phase's mean static permittivity, 1 to 10% in the polar one's, 2 to 7% in the tetragonal one's and 3 to 32% in e33."], "doubts": ["Some of these results are doubtful; see the notes after them."], "phases": {"polar orthorhombic (Pca2₁)": {"mean_static_permittivity": {"r²SCAN+rVV10": 23.7, "r²SCAN": 24.3, "PBEsol": 25.5, "LDA": 24.6, "HSE06": 23.6}, "static_permittivity_11_22_33": {"r²SCAN+rVV10": [20.3, 24.6, 26.1], "r²SCAN": [20.7, 25.5, 26.6], "PBEsol": [21.7, 26.6, 28.2], "LDA": [20.9, 25.4, 27.6], "HSE06": [20.0, 24.4, 26.4]}, "mean_optical_permittivity": {"r²SCAN+rVV10": 4.69, "r²SCAN": 4.67, "PBEsol": 5.09, "LDA": 5.11, "HSE06": 4.38}, "e33_C_per_m2": {"r²SCAN+rVV10": -1.04, "r²SCAN": -0.91, "PBEsol": -0.96, "LDA": -1.04, "HSE06": -0.85}, "e31_C_per_m2": {"r²SCAN+rVV10": -0.91, "r²SCAN": -1.2, "PBEsol": -0.8, "LDA": -0.39, "HSE06": -1.1}, "e32_C_per_m2": {"r²SCAN+rVV10": -1.34, "r²SCAN": -1.32, "PBEsol": -1.33, "LDA": -1.31, "HSE06": -1.23}, "e15_C_per_m2": {"r²SCAN+rVV10": 0.16, "r²SCAN": 0.09, "PBEsol": 0.23, "LDA": 0.32, "HSE06": 0.13}, "e24_C_per_m2": {"r²SCAN+rVV10": 0.64, "r²SCAN": 0.63, "PBEsol": 0.69, "LDA": 0.72, "HSE06": 0.57}, "d33_pm_per_V": {"r²SCAN+rVV10": -1.5, "r²SCAN": -0.9, "PBEsol": -1.3, "LDA": -1.9, "HSE06": -0.8}, "d31_pm_per_V": {"r²SCAN+rVV10": -0.6, "r²SCAN": -1.9, "PBEsol": -0.1, "LDA": 1.5, "HSE06": -1.7}, "d32_pm_per_V": {"r²SCAN+rVV10": -2.9, "r²SCAN": -2.6, "PBEsol": -3.3, "LDA": -3.5, "HSE06": -2.4}, "d15_pm_per_V": {"r²SCAN+rVV10": 2.5, "r²SCAN": 1.6, "PBEsol": 4.0, "LDA": 5.1, "HSE06": 2.3}, "d24_pm_per_V": {"r²SCAN+rVV10": 7.7, "r²SCAN": 7.7, "PBEsol": 9.2, "LDA": 9.0, "HSE06": 7.0}, "d33f_pm_per_V": {"r²SCAN+rVV10": -2.63, "r²SCAN": -2.29, "PBEsol": -2.51, "LDA": -2.6, "HSE06": -2.07}, "C11_C22_C33_GPa": {"r²SCAN+rVV10": [371, 397, 410], "r²SCAN": [351, 394, 408], "PBEsol": [354, 380, 395], "LDA": [387, 400, 416], "HSE06": [345, 402, 415]}, "C23_C13_C12_GPa": {"r²SCAN+rVV10": [140, 127, 153], "r²SCAN": [137, 118, 143], "PBEsol": [136, 125, 148], "LDA": [148, 142, 164], "HSE06": [138, 113, 140]}, "C44_C55_C66_GPa": {"r²SCAN+rVV10": [85, 73, 109], "r²SCAN": [84, 69, 105], "PBEsol": [78, 65, 101], "LDA": [82, 71, 108], "HSE06": [85, 67, 103]}, "Hill_bulk_and_shear_moduli_GPa": {"r²SCAN+rVV10": [224, 101], "r²SCAN": [216, 98], "PBEsol": [216, 94], "LDA": [234, 99], "HSE06": [215, 99]}, "gap_eV": {"r²SCAN+rVV10": 4.6, "r²SCAN": 4.64, "PBEsol": 4.08, "LDA": 4.06, "HSE06": 5.79}, "lattice_constants_A": {"r²SCAN+rVV10": [5.253, 5.073, 5.09], "r²SCAN": [5.27, 5.084, 5.104], "PBEsol": [5.247, 5.071, 5.089], "LDA": [5.198, 5.03, 5.047], "HSE06": [5.267, 5.087, 5.105]}, "what_explains_them_in_r²SCAN+rVV10": {"volume_per_cation_site_A3": 33.91, "density_g_per_cm3": 10.162, "by_element": {"La": {"coordination": 7.1, "bond_A": 2.423, "bader_charge_e": 2.16, "mean_born_charge_e": 4.28, "shift_against_O_pm_per_MV_per_cm": 1.26, "shift_against_O_pm_per_percent_of_strain": -1.49}, "Hf": {"coordination": 6.6, "bond_A": 2.127, "bader_charge_e": 2.73, "mean_born_charge_e": 5.19, "shift_against_O_pm_per_MV_per_cm": 0.9, "shift_against_O_pm_per_percent_of_strain": -0.8}, "O": {"coordination": 3.3, "bond_A": 2.132, "bader_charge_e": -1.37, "mean_born_charge_e": -2.61}}, "largest_shear_stress_that_the_held_shape_leaves_GPa": 1.1, "anions'_mean_polar_shift_A": 0.239, "vacancies'_and_guest_anions'_sites": [{"what": "anion vacancy", "bonded_sites": ["Hf", "Hf", "La"], "nearest_dopant_A": 2.2}], "effective_polar_frequency_per_cm": 283, "ions'_part_of_the_permittivity_33": {"linear": 21.5, "between fields of ±1 MV/cm": 21.5}, "with_the_ions_clamped": {"e33_C_per_m2": 0.56, "C33_GPa": 451}, "ions'_part_of_e33_C_per_m2": {"linear": -1.6, "between strains of ±0.5%": -1.61}}}, "tetragonal (P4₂/nmc)": {"mean_static_permittivity": {"r²SCAN+rVV10": 29.3, "r²SCAN": 46.9, "PBEsol": 36.3, "LDA": 41.2, "HSE06": 30.6}, "static_permittivity's_principal_values": {"r²SCAN+rVV10": [24.8, 26.9, 36.0], "r²SCAN": [25.3, 29.9, 85.6], "PBEsol": [25.9, 30.0, 53.0], "LDA": [24.7, 27.4, 71.4], "HSE06": [24.2, 29.2, 38.4]}, "mean_optical_permittivity": {"r²SCAN+rVV10": 4.74, "r²SCAN": 4.71, "PBEsol": 5.14, "LDA": 5.17, "HSE06": 4.42}, "Hill_bulk_and_shear_moduli_GPa": {"r²SCAN+rVV10": [221, 90]}, "gap_eV": {"r²SCAN+rVV10": 4.68, "r²SCAN": 4.72, "PBEsol": 4.16, "LDA": 4.12, "HSE06": 5.91}, "lattice_constants_A": {"r²SCAN+rVV10": [5.108, 5.097, 5.156], "r²SCAN": [5.119, 5.109, 5.177], "PBEsol": [5.105, 5.095, 5.152], "LDA": [5.063, 5.052, 5.101], "HSE06": [5.118, 5.111, 5.177]}, "share_of_Hf_and_Zr_with_eight_bonds_of_those_that_vacancies_allow": {"r²SCAN+rVV10": 0.27, "r²SCAN": 0.3, "PBEsol": 0.3, "LDA": 0.3, "HSE06": 0.3}, "what_explains_them_in_r²SCAN+rVV10": {"volume_per_cation_site_A3": 33.56, "density_g_per_cm3": 10.267, "by_element": {"La": {"coordination": 7.9, "bond_A": 2.457, "bader_charge_e": 2.16, "mean_born_charge_e": 4.24, "shift_against_O_pm_per_MV_per_cm": 0.79}, "Hf": {"coordination": 6.7, "bond_A": 2.136, "bader_charge_e": 2.73, "mean_born_charge_e": 5.23, "shift_against_O_pm_per_MV_per_cm": 0.8}, "O": {"coordination": 3.4, "bond_A": 2.144, "bader_charge_e": -1.37, "mean_born_charge_e": -2.62}}, "largest_shear_stress_that_the_held_shape_leaves_GPa": 1.0, "anions'_mean_tetragonal_shift_along_a_b_c_A": [0.05, 0.03, 0.21], "vacancies'_and_guest_anions'_sites": [{"what": "anion vacancy", "bonded_sites": ["Hf", "Hf", "Hf", "La"], "nearest_dopant_A": 2.1}], "effective_polar_frequency_per_cm": 250, "ions'_part_of_the_permittivity_33": {"linear": 20.6, "between fields of ±1 MV/cm": 20.6}}}, "monoclinic (P2₁/c)": {"mean_static_permittivity": {"r²SCAN+rVV10": 17.9, "r²SCAN": 18.4, "PBEsol": 18.9, "LDA": 18.0, "HSE06": 17.7}, "static_permittivity's_principal_values": {"r²SCAN+rVV10": [15.1, 18.8, 19.8], "r²SCAN": [15.6, 19.2, 20.2], "PBEsol": [15.9, 19.7, 20.9], "LDA": [15.1, 18.8, 20.0], "HSE06": [15.4, 18.4, 19.4]}, "mean_optical_permittivity": {"r²SCAN+rVV10": 4.57, "r²SCAN": 4.53, "PBEsol": 4.94, "LDA": 4.97, "HSE06": 4.24}, "Hill_bulk_and_shear_moduli_GPa": {"r²SCAN+rVV10": [171, 95]}, "gap_eV": {"r²SCAN+rVV10": 4.07, "r²SCAN": 4.12, "PBEsol": 3.58, "LDA": 3.52, "HSE06": 5.2}, "lattice_constants_A": {"r²SCAN+rVV10": [5.284, 5.121, 5.218], "r²SCAN": [5.323, 5.146, 5.217], "PBEsol": [5.298, 5.129, 5.209], "LDA": [5.238, 5.08, 5.173], "HSE06": [5.334, 5.16, 5.208]}, "what_explains_them_in_r²SCAN+rVV10": {"angles_deg": [90.0, 90.0, 98.9], "volume_per_cation_site_A3": 34.88, "density_g_per_cm3": 9.88, "by_element": {"La": {"coordination": 6.4, "bond_A": 2.37, "bader_charge_e": 2.14, "mean_born_charge_e": 4.31, "shift_against_O_pm_per_MV_per_cm": 0.67}, "Hf": {"coordination": 6.6, "bond_A": 2.126, "bader_charge_e": 2.72, "mean_born_charge_e": 5.11, "shift_against_O_pm_per_MV_per_cm": 0.53}, "O": {"coordination": 3.4, "bond_A": 2.132, "bader_charge_e": -1.36, "mean_born_charge_e": -2.57}}, "vacancies'_and_guest_anions'_sites": [{"what": "anion vacancy", "bonded_sites": ["Hf", "Hf", "La"], "nearest_dopant_A": 2.1}], "effective_polar_frequency_per_cm": 333, "ions'_part_of_the_permittivity_33": {"linear": 14.1, "between fields of ±1 MV/cm": 14.2}}}}, "changes": {"from": "HfO2 with La on 6.25% of the cation sites and compensating vacancies on 1.56% of the O sites, stress-free", "the polar phase's mean static permittivity": {"r²SCAN+rVV10": 1.7, "r²SCAN": 1.5, "PBEsol": 2.2, "LDA": 2.6, "HSE06": 1.6, "methods_agree_on_the_sign": "yes"}, "the polar phase's e33, in C/m²": {"r²SCAN+rVV10": 0.42, "r²SCAN": 0.44, "PBEsol": 0.44, "LDA": 0.5, "HSE06": 0.52, "methods_agree_on_the_sign": "yes"}, "the polar phase's d33 with its plane clamped, in pm/V": {"r²SCAN+rVV10": 1.3, "r²SCAN": 1.33, "PBEsol": 1.42, "LDA": 1.56, "HSE06": 1.55, "methods_agree_on_the_sign": "yes"}, "the tetragonal phase's mean static permittivity": {"r²SCAN+rVV10": -10.1, "r²SCAN": 13.1, "PBEsol": -2.6, "LDA": 7.3, "HSE06": -3.8, "methods_agree_on_the_sign": "no", "note": "In at least one method the other case's tetragonal cell is far from its pure phase."}, "the monoclinic phase's mean static permittivity": {"r²SCAN+rVV10": -0.2, "r²SCAN": -0.1, "PBEsol": -0.1, "LDA": -0.1, "HSE06": -0.2, "methods_agree_on_the_sign": "too close to tell"}}, "r²SCAN+rVV10_structure_of_the_polar_phase": {"cell_A": [[10.506, 0.0, 0.0], [0.0, 10.145, 0.0], [0.0, 0.0, 10.18]], "fractional_positions": {"La": "0.9954 0.0136 0.9908; 0.9979 0.7340 0.7520", "Hf": "0.9867 0.9919 0.5043; 0.0166 0.7614 0.2482; 0.9934 0.4920 0.0122; 0.9843 0.4903 0.4929; 0.0226 0.2752 0.7460; 0.0173 0.2597 0.2599; 0.7408 0.9884 0.7368; 0.7665 0.9885 0.2554; 0.7352 0.7669 0.0039; 0.7335 0.7596 0.4959; 0.7468 0.5025 0.7309; 0.7669 0.4952 0.2435; 0.7369 0.2486 0.0012; 0.7366 0.2550 0.4995; 0.4828 0.9931 0.0005; 0.4778 0.9913 0.4995; 0.5123 0.7548 0.7515; 0.5158 0.7591 0.2479; 0.4919 0.4890 0.0036; 0.4842 0.4871 0.5003; 0.5170 0.2523 0.7542; 0.5186 0.2567 0.2522; 0.2620 0.9838 0.7529; 0.2642 0.9931 0.2511; 0.2391 0.7566 0.0009; 0.2339 0.7574 0.4971; 0.2760 0.4878 0.7532; 0.2722 0.4950 0.2524; 0.2386 0.2630 0.0074; 0.2362 0.2568 0.5037", "O": "0.8456 0.8862 0.8697; 0.8687 0.8669 0.6164; 0.8695 0.8553 0.3759; 0.8770 0.8501 0.1297; 0.9157 0.5094 0.8294; 0.8303 0.6026 0.5748; 0.9367 0.5878 0.3144; 0.8209 0.5948 0.0691; 0.8976 0.2192 0.8793; 0.8793 0.3603 0.6232; 0.8622 0.3595 0.3725; 0.8883 0.3588 0.1196; 0.8256 0.1024 0.5914; 0.9297 0.0966 0.3363; 0.8114 0.1021 0.1009; 0.6044 0.8890 0.8740; 0.6230 0.8844 0.6211; 0.6138 0.8902 0.3763; 0.6329 0.8984 0.1259; 0.6975 0.6702 0.8196; 0.5829 0.6409 0.5840; 0.6856 0.6593 0.3215; 0.5737 0.6586 0.0728; 0.6313 0.3927 0.8717; 0.6301 0.3820 0.6199; 0.6161 0.3932 0.3734; 0.6370 0.3920 0.1240; 0.6697 0.1462 0.8343; 0.5746 0.1441 0.5848; 0.6776 0.1527 0.3332; 0.5662 0.1600 0.0743; 0.3690 0.8492 0.8739; 0.3823 0.8520 0.6244; 0.3646 0.8575 0.3728; 0.3889 0.8571 0.1240; 0.4466 0.5827 0.8235; 0.3251 0.5921 0.5762; 0.4375 0.5937 0.3275; 0.3284 0.5903 0.0752; 0.3759 0.3521 0.8781; 0.3868 0.3500 0.6259; 0.3667 0.3564 0.3771; 0.3874 0.3554 0.1279; 0.4225 0.0906 0.8240; 0.3183 0.0903 0.5746; 0.4313 0.0929 0.3251; 0.3184 0.0896 0.0732; 0.1330 0.8818 0.8712; 0.1336 0.8952 0.6186; 0.1142 0.8945 0.3744; 0.1445 0.8838 0.1321; 0.1921 0.6400 0.8332; 0.0751 0.6530 0.5495; 0.1874 0.6609 0.3140; 0.0650 0.6649 0.0631; 0.1268 0.3884 0.8828; 0.1376 0.4011 0.6276; 0.1182 0.3919 0.3793; 0.1399 0.4063 0.1309; 0.1620 0.1450 0.8339; 0.0699 0.1612 0.5816; 0.1817 0.1553 0.3362; 0.0892 0.1747 0.1016"}}, "notes_on_the_results": {"doubts": ["In every method the tetragonal cell has distorted with the cell's own period, and only 27 to 30% of the Hf and Zr that could have eight bonds keep them. That can halve its permittivity.", "The methods disagree widely on the tetragonal phase's mean static permittivity: from 29.3 to 46.9."]}, "run_times": ["one phase's search with PET-MAD, and its r²SCAN+rVV10 relaxations in our DFT code, 6 runs (95 atoms): 786 to 3,439 s each on 4 vCPUs (AMD EPYC).", "r²SCAN+rVV10 relaxations and responses to fields and strains, for 3 phases, in our DFT code (95 atoms): 12,958 s on 8 vCPUs (AMD EPYC 9755).", "the phases relaxed again in r²SCAN, in our DFT code, with steps from PET-MAD (95 atoms): 207 s on 8 vCPUs (Intel Xeon).", "r²SCAN relaxations and responses to fields and strains, for 3 phases, in our DFT code (95 atoms): 3,814 s on 16 vCPUs (Intel Xeon).", "the phases relaxed again in PBEsol, in our DFT code, with steps from PET-MAD (95 atoms): 169 s on 8 vCPUs (Intel Xeon).", "PBEsol relaxations and responses to fields and strains, for 3 phases, in our DFT code (95 atoms): 1,392 s on 16 vCPUs (AMD EPYC).", "the phases relaxed again in LDA, in our DFT code, with steps from PET-MAD (95 atoms): 144 s on 8 vCPUs (AMD EPYC).", "LDA relaxations and responses to fields and strains, for 3 phases, in our DFT code (95 atoms): 1,984 s on 16 vCPUs (Intel Xeon).", "HSE06 relaxations and responses to fields and strains, for 3 phases, in our DFT code (95 atoms): 27,159 s on 16 vCPUs (Intel Xeon)."]}